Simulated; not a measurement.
{"formula": "SrAgAuGa2", "space_group": "Imm2", "property": "orbital make-up of the electronic states", "method": {"name": "r²SCAN, with Löwdin's projections of the states", "program": "our DFT code", "known_error": "In our tests on 61 crystals, our DFT code and VASP agreed within 0.05 eV on a centre and 1 point on a share nine times in ten, but another choice of orbitals often changes a share by 10 to 60% of itself, and typically moves a centre by 0.1 eV, or by 0.3 for an early metal's d and 0.7 for a metal's p."}, "notes": ["Our DFT code projects the states on free atoms' orbitals, made orthogonal by Löwdin's method, and our own script averages over energy, so counts and shares are approximate.", "A shell's centre is the mean energy of the middle 80% of its filled states, over all its element's atoms, and its marks are the means around their 10% and 90% points. Its count includes its share of the bonds, so a formally empty shell has one too.", "Energies are from the Fermi level, and states are counted down to −12 eV, or −17 for Ga 4s and Ga 4p. A shell may have gaps between its marks, so its centre is a mean and needn't be a level. Weight in a distant band can pull a mark far out, and the centre too.", "Densities of states are of both spins, and are converged to about 5%, except beside narrow peaks and in dips. Those at the Fermi level are averaged over about 0.1 eV, so beside a steep edge they take in its tail.", "The rest of the states lies in shells that aren't named, such as most elements' outer s, or in no orbital, as between the atoms. Most metals' empty p shells aren't projected on, so their neighbours' counts and shares take in part of that weight.", "The empty d shell of Sr is projected on for the shares, and not for the counts.", "The d shell of Sr is wide enough to take in part of the neighbours' states, so its weight at the Fermi level can be too high.", "These states are calculated without spin–orbit coupling, which would split Au 5d."], "values": {"filled_shells": {"Ag 4d": {"electrons_per_atom": 9.8, "centre_eV": -5.12, "lower_mark_eV": -6.0, "upper_mark_eV": -3.8}, "Au 5d": {"electrons_per_atom": 9.7, "centre_eV": -4.85, "lower_mark_eV": -5.9, "upper_mark_eV": -3.6}, "Ga 4s": {"electrons_per_atom": 1.3, "centre_eV": -6.41, "lower_mark_eV": -8.9, "upper_mark_eV": -1.8}, "Ga 4p": {"electrons_per_atom": 2.6, "centre_eV": -2.84, "lower_mark_eV": -6.7, "upper_mark_eV": -0.5}}, "states_at_the_fermi_level_per_eV_per_atom": 0.33, "mean_states_per_eV_per_atom_in_ranges_from_the_fermi_level": {"−1.5 to 0 eV": 0.4, "−0.3 to 0 eV": 0.33, "0 to 0.3 eV": 0.39, "0 to 1.5 eV": 0.36}, "shares_at_the_fermi_level_percent": {"Ga 4p": 51, "Sr 4d": 22, "Ga 4s": 6, "Au 5d": 5, "Ag 4d": 4, "the rest": 13}, "states_at_the_fermi_level_per_eV_per_atom_of_its_element": {"Sr 4d": 0.37, "Ag 4d": 0.067, "Au 5d": 0.075, "Ga 4s": 0.048, "Ga 4p": 0.41}}, "structure": {"cell": {"a": 4.448, "b": 4.531, "c": 10.824}, "sites": [["Sr", "2a", 0, 0, 0], ["Ag", "2b", 0, 0.5, 0.2614], ["Au", "2a", 0, 0, 0.6078], ["Ga", "2a", 0, 0, 0.3731], ["Ga", "2b", 0, 0.5, 0.7435]], "relaxed_in": "r²SCAN", "starting_structure": "a calculated one from the Alexandria database"}, "ground_state": {"method": "r²SCAN", "program": "our DFT code", "energy_above_hull_meV_per_atom": 27, "magnetic_order": "none"}, "notes_on_the_results": {"notes": ["Within 1.5 eV of the Fermi level the density of states, per eV and atom and averaged over about 0.1 eV, is highest (0.48) at −1.35 eV. Within 1.5 eV of the Fermi level it is lowest (0.32) at +1.35 eV."]}, "run_times": {"this_property": ["Our DFT code, r²SCAN single point with density of states, 2 runs (5 atoms, 9×9×9 k-mesh, 16×16×16 k-mesh for the density of states): 34 to 44 s each on 16 vCPUs (AMD EPYC).", "Of these, the runs added for the analysis of the shells (methods run: r²SCAN) used 9.1 vCPU-minutes.", "Of these, the runs added for the analysis of the Fermi level (methods run: r²SCAN) used 12 vCPU-minutes.", "A calculation may also rest on runs that weren't added for it."]}}